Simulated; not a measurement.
{"formula": "BaLaAuTeSe2", "space_group": "Cmcm", "property": "point defect", "of": {"defect": "interstitial H"}, "method": {"name": "HSE06 supercell at one k-point, with the atoms held where r²SCAN+rVV10 left them after a search in PBEsol, and corrected for its size", "program": "VASP 6.6.1, with our DFT code for the band gap and the permittivities, and pydefect 0.10.1 for the correction", "known_error": "Hydrogen's levels were 0.09 eV from measured ones on average in eight semiconductors."}, "notes": ["Charges from +1 to −1 were calculated, in a supercell of 48 atoms whose images lie 9.8 Å apart. There, at one mean-value k-point, away from Γ, VASP relaxed twelve defect structures with PBEsol, and then, with r²SCAN+rVV10, the best at each charge that the defect held. A relaxation stops, often at its first step in the second functional, once it is predicted to gain under 4 meV more in the first or 8 meV in the second, and that gain is counted. One that runs out of steps may have up to 50 meV left. The size correction (after Kumagai and Oba) uses a static permittivity of 12.3 to 19.6 by axis.", "Only its likeliest places were calculated, so a lower one may have been missed. Only the nearest neighbours are listed, so longer bonds may be left out.", "The remaining notes are on the crystal's structure and ground state.", "The gap in r²SCAN+rVV10 is typically 20 to 30% too narrow, by our tests."], "caution": "Some of these results are doubtful; see the notes after them.", "values": {"host_band_gap_eV": 1.76, "stable_charges": [1, -1], "transition_levels": [{"charges": "+1/-1", "above_valence_band_eV": 1.0, "below_conduction_band_eV": 0.76}]}, "structure": {"cell": {"a": 4.371, "b": 14.642, "c": 11.563}, "sites": [["Ba", "4c", 0, 0.2272, 0.25], ["La", "4a", 0, 0, 0], ["Au", "4c", 0, 0.5272, 0.25], ["Te", "4c", 0, 0.9084, 0.25], ["Se", "8f", 0, 0.3656, 0.5664]], "relaxed_in": "r²SCAN+rVV10", "starting_structure": "a calculated one from the Open Quantum Materials Database"}, "ground_state": {"method": "r²SCAN+rVV10", "program": "our DFT code", "energy_above_hull_meV_per_atom": 62, "magnetic_order": "none"}, "notes_on_the_results": {"notes": ["VASP then ran HSE06 on four of the defect's structures and on the perfect cell, with the atoms held. Those are the states that were stable in r²SCAN or might become so, and the hybrid hasn't tested any other charge. The valence-band top is the perfect cell's highest level, moved by r²SCAN's step from its k-point to the true top, and the gap of 1.8 eV is HSE06's by our DFT code. These values leave out spin–orbit coupling, which narrows the ground state's gap by 0.08 eV.", "As the Fermi level rises through the gap, the defect's charge goes from +1 to −1. (+1/−1) lies 1.00 eV above the valence-band top and 0.76 eV below the conduction-band bottom. It takes more than one electron at once (negative U), and there the charge 0 lies 0.33 eV higher.", "Counting from the valence-band top, the study from r²SCAN+rVV10's energies, in the same gap, has (+1/−1) at 0.87 eV.", "At a charge of +1, it has 1 Se at 1.48 Å. At a charge of −1, it has 1 Au at 1.72 Å and 2 La at 2.37 Å.", "Much of the conduction-band bottom lies on La, whose 4f levels r²SCAN+rVV10 misplaces, so the defect's levels are less sure than usual."]}, "run_times": {"this_property": ["Our DFT code, r²SCAN single point, 2 runs (12 atoms): 12 s (24 k-points) and 22 s (120 k-points) on 4 vCPUs (AMD EPYC).", "Our DFT code, r²SCAN single point with band energies (12 atoms, 24 k-points, bands at 57 k-points): 11 s on 16 vCPUs (AMD EPYC).", "Our DFT code, r²SCAN single point with band energies (12 atoms, 24 k-points, bands at 12 k-points): 21 s on 4 vCPUs (AMD EPYC).", "Our DFT code, HSE06 single point with band energies (12 atoms, 48 k-points, bands at 1 k-point): 3.9 min on 16 vCPUs (AMD EPYC).", "Our DFT code, r²SCAN single point with band energies (12 atoms, 81 k-points, bands at 4 k-points): 19 s on 4 vCPUs (AMD EPYC).", "Our DFT code, r²SCAN DFPT Γ-point phonons, permittivity and Born charges with their ground state (12 atoms, 80 k-points, further k-points of its own for the field's response): 1.8 min on 16 vCPUs (AMD EPYC).", "pydefect, finite-size charge corrections, 19 runs: 2 to 7 s each on 4 vCPUs, summing to 50 s.", "Its runs, timed or not, include those on the perfect crystal, and the semilocal search for the defect's structures."]}}